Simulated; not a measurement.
{"formula": "Ba3Fe2WO9", "space_group": "P-3m1", "property": "lattice thermal conductivity", "of": {"temperature_K": 300}, "method": {"name": "the phonons' Boltzmann equation with three-phonon, four-phonon and isotope scattering but none by spins, and wave-like tunnelling between branches, on forces from r²SCAN+U", "program": "The DFT code, phono3py 4.13 and FourPhonon 1.3, with our own scripts for the force constants", "known_error": "In our test of r²SCAN near 300 K on 44 crystals that are bonded in three dimensions, it lay typically 13% above single crystals' measured values and 50% above polycrystals', and one in ten was off by a factor of 2. None of those was a metal or a magnet, or held hydrogen."}, "notes": ["The crystal is taken as perfectly ordered, and any mixing of its elements on one kind of site, as in a solid solution, would usually lower the conductivity, and greatly if their masses differ widely.", "The conductivity is a mean over directions, for the perfect lattice as it is at 0 K, whether or not that survives to this temperature.", "The force constants were fitted to the forces in 84 randomly displaced supercells, with Born charges found by perturbation theory with PBEsol+U, on the crystal as relaxed in that, with a U of 3.5 eV on Fe and 6.2 eV on W.", "The forces are those of the antiferromagnetic state that was calculated, at 0 K. Heat that the spins carry is left out, and so is their scattering of phonons. That scattering would lower the lattice's part, above all where the spins are disordered. In our test at 300 K, MnF₂, MnO and MnTe, and NiO and Fe₂O₃ with a U, came out at 0.7 to 1.4 times their measured conductivities, but Cr₂O₃ at 3.4 times.", "The strongest bonds set the cubic forces' share, which says little of a loosely held atom.", "The carriers' medians are weighted by the heat that each mode carries, and that of the free path needn't be the product of the other two. These medians follow whichever modes still carry the heat, so more scattering can raise them.", "Branches are counted from the lowest at each wavevector.", "The phonons' mesh has 567 wavevectors, and a listed mode's share of the heat is that of all its equivalent wavevectors together. The modes nearest Γ also stand for the longer waves that the mesh misses, so their shares, and those of the lowest frequencies, depend on the mesh.", "Tunnelling between branches is in the conductivity, and is left out of the shares of the heat and of the medians.", "An element's sites are numbered in the order in which the structure lists them.", "The heat capacity and the diffusivity too are the vibrations' alone.", "Wavevectors q are in the reciprocal axes of the conventional cell.", "The values leave out spin–orbit coupling.", "The remaining notes are on the crystal's structure and ground state.", "In our tests on oxides, the gap in r²SCAN with a U missed measured ones by 0.5 eV on average, and was about as often too wide as too narrow.", "r²SCAN+U can choose the wrong magnetic order, or give one to a crystal that really has none."], "structure": {"cell": {"a": 5.712, "c": 7.024}, "sites": [["Ba", "1a", 0, 0, 0], ["Ba", "2d", "1/3", "2/3", 0.3281], ["Fe", "2d", "1/3", "2/3", 0.8524], ["W", "1b", 0, 0, 0.5], ["O", "3e", 0.5, 0, 0], ["O", "6i", 0.1598, 0.8402, 0.6579]], "relaxed_in": "r²SCAN+U (U = 2.5 eV on Fe and 3 eV on W)", "starting_structure": "a calculated one from the Alexandria database"}, "values": {"conductivity_W_per_m_K": 4.6, "conductivity_by_axis_W_per_m_K": {"a": 4.4, "b": 4.4, "c": 5.0}, "isotopically_pure_conductivity_W_per_m_K": 4.6, "conductivity_in_100_nm_grains_W_per_m_K": 3.5, "conductivity_by_axis_within_one_100_nm_grain_W_per_m_K": {"a": 3.3, "b": 3.3, "c": 3.7}, "frequency_below_which_heat_is_carried_in_100_nm_grains_cm-1": {"50%": 80, "90%": 313}, "percent_of_heat_by_the_lowest_three_branches_in_100_nm_grains": 57, "lattice_thermal_diffusivity_mm2_per_s": 1.8, "isochoric_heat_capacity_MJ_per_m3_K": 2.56, "heat_carriers": {"median_free_path_nm": 21, "median_speed_km_per_s": 2.8, "median_lifetime_ps": 7.1, "percent_of_heat_capacity_that_carries_half_the_heat": 1.0}, "frequency_below_which_heat_is_carried_cm-1": {"50%": 64, "90%": 280}, "percent_of_heat_by_frequency_cm-1": {"0 to 50": 37, "50 to 100": 33, "100 to 150": 6, "150 to 200": 7, "200 to 250": 4, "250 to 300": 4, "300 to 350": 3, "350 to 400": 2, "over 400": 3}, "percent_of_heat_by_branch": {"1": 18, "2": 28, "3": 21, "4": 3, "5": 1, "6": 1, "7 to 45": 28}, "modes_that_carry_the_most_heat": [{"branch": 3, "at": "q = (1/9, 0, 0)", "equivalent_wavevectors": 6, "frequency_cm-1": 45, "speed_km_per_s": 5.8, "lifetime_ps": 22, "percent_of_heat": 7.2}, {"branch": 2, "at": "q = (1/9, 0, 0)", "equivalent_wavevectors": 6, "frequency_cm-1": 25, "speed_km_per_s": 3.4, "lifetime_ps": 38, "percent_of_heat": 4.4}, {"branch": 3, "at": "q = (0, 0, 1/7)", "equivalent_wavevectors": 2, "frequency_cm-1": 42, "speed_km_per_s": 6.1, "lifetime_ps": 31, "percent_of_heat": 3.7}, {"branch": 2, "at": "q = (1/9, 0, 1/7)", "equivalent_wavevectors": 6, "frequency_cm-1": 36, "speed_km_per_s": 3.7, "lifetime_ps": 30, "percent_of_heat": 3.4}, {"branch": 1, "at": "q = (0, 1/9, 1/7)", "equivalent_wavevectors": 6, "frequency_cm-1": 37, "speed_km_per_s": 3.6, "lifetime_ps": 29, "percent_of_heat": 3.2}, {"branch": 2, "at": "q = (0, 1/9, 1/7)", "equivalent_wavevectors": 6, "frequency_cm-1": 37, "speed_km_per_s": 3.4, "lifetime_ps": 30, "percent_of_heat": 3.0}, {"branch": 3, "at": "q = (1/9, 0, 1/7)", "equivalent_wavevectors": 6, "frequency_cm-1": 59, "speed_km_per_s": 5.4, "lifetime_ps": 12, "percent_of_heat": 2.8}, {"branch": 1, "at": "q = (1/9, 0, 0)", "equivalent_wavevectors": 6, "frequency_cm-1": 21, "speed_km_per_s": 2.9, "lifetime_ps": 23, "percent_of_heat": 1.9}], "heat_capacity_weighted_anharmonic_linewidth_percent_of_frequency": 2.2, "cubic_forces_at_classical_thermal_displacements_percent_of_harmonic": 16, "four_phonon_percent_of_heat_carrying_phonons_scattering": 6, "tunnelling_percent_of_conductivity": 10}, "ground_state": {"method": "r²SCAN+U", "program": "dft", "energy_above_hull_meV_per_atom": 0, "magnetic_order": "antiferromagnetic"}, "notes_on_the_results": {"notes": ["The conductivity would be 6% higher without four-phonon scattering, and 1% higher in the relaxation-time approximation.", "Our own correction for the longest sound waves, which phono3py's mesh samples poorly, gives 12% of the conductivity.", "The grains' walls are taken to scatter every phonon. The conductivity in grains includes 0.48 W/(m K) of tunnelling, which was calculated again with the walls' scattering added to the modes' widths. The values by axis within one grain include tunnelling.", "Tunnelling isn't calculated again for the mean values without four-phonon scattering and with one isotope of each element, but is held at 0.48 W/(m K).", "By the fitted force constants, the lowest optical mode at Γ is 96 cm⁻¹, moving the atoms mostly perpendicular to c, with 57% of its kinetic energy on Ba (48% on Ba1), 14% on O (11% on O2), 14% on Fe and 14% on W; and the lowest mode of the waves that double the cell, at A, is 62 cm⁻¹, moving the atoms mostly perpendicular to c, with 50% of its kinetic energy on Ba (50% on Ba2), 33% on W and 16% on O (16% on O2). A mode can be low because its atoms are heavy, so these shares needn't show which atom is held most loosely.", "A separate calculation of its harmonic spectrum, by frozen waves, found no imaginary mode at its own wavevectors."]}, "run_times": {"this_property": ["Drawing of randomly displaced supercells: 2 s on 4 vCPUs (AMD EPYC).", "r²SCAN+U single point, 88 runs (spin-polarised): from 10 s (45 atoms, 6 k-points) to 56 s (60 atoms, 2×2×2 k-mesh) on 16 vCPUs, summing to 41 min.", "PBEsol+U single point, 2 runs (15 atoms, spin-polarised): 19 s (4×4×4 k-mesh) and 46 s (243 k-points) on 4 vCPUs (Intel Xeon).", "PBEsol+U relaxation (15 atoms, 4×4×4 k-mesh, spin-polarised, 6 steps): 40 s on 4 vCPUs (Intel Xeon).", "PBEsol+U single point with band energies (15 atoms, 243 k-points, bands at 39 k-points, spin-polarised): 24 s on 16 vCPUs (Intel Xeon).", "PBEsol+U single point with band energies (15 atoms, 243 k-points, bands at 18 k-points, spin-polarised): 58 s on 4 vCPUs (Intel Xeon).", "PBEsol+U DFPT permittivity and Born charges with their ground state (15 atoms, 100 k-points, further k-points of its own for the field's response, spin-polarised): 50 s on 16 vCPUs (Intel Xeon).", "phono3py and FourPhonon, phonon Boltzmann transport with three-phonon scattering and randomly sampled four-phonon processes, after a fit of force constants to given forces (15 atoms, 567 three-phonon q-points): 4.6 min on 16 vCPUs (AMD EPYC).", "Together these used 13 vCPU-hours."]}}